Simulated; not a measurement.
{"formula": "Cu5Ga2Al", "space_group": "I4/mmm", "property": "Bader charges", "method": {"name": "r²SCAN, with Bader's analysis of the density", "program": "our DFT code", "known_error": "In our tests on over 100 crystals, our DFT code's and VASP's mean charges of an element differed by 0.01 e in the median, and by about 0.3 e at most, in perchlorates, where our DFT code's match a calculation with all the electrons."}, "notes": ["A Bader charge is not an oxidation state: in a salt it's usually smaller, and in an alloy it also counts how the atoms share the space.", "Our own script averages the atoms' charges, and gives any maximum of the density on a bond between two like atoms of a non-metal or metalloid to those atoms.", "Electrons between the atoms, as in an electride, count as an atom's unless the density has a maximum there."], "structure": {"cell": {"a": 3.757, "c": 14.286}, "sites": [["Cu", "2a", 0, 0, 0], ["Cu", "8g", 0, 0.5, 0.1236], ["Ga", "4e", 0, 0, 0.2491], ["Al", "2b", 0, 0, 0.5]], "relaxed_in": "r²SCAN", "starting_structure": "a calculated one from the Alexandria database"}, "values": {"mean_charges_e": {"Cu": -0.35, "Ga": 0.1, "Al": 1.55}, "mean_basin_volumes_Å3": {"Cu": 13.3, "Ga": 13.4, "Al": 7.7}}, "ground_state": {"method": "r²SCAN", "program": "our DFT code", "energy_above_hull_meV_per_atom": 62, "magnetic_order": "none"}, "run_times": {"this_property": ["Our DFT code, r²SCAN single point with Bader charges (8 atoms, 1,125 k-points): 32 s on 4 vCPUs (AMD EPYC)."]}}